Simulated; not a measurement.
{"formula": "La2PdPtSb2", "space_group": "P3m1", "property": "Bader charges", "method": {"name": "r²SCAN+rVV10, with Bader's analysis of the density", "program": "our DFT code", "known_error": "In our tests on over 100 crystals, our DFT code's and VASP's mean charges of an element differed by 0.01 e in the median, and by about 0.3 e at most, in perchlorates, where our DFT code's match a calculation with all the electrons."}, "notes": ["Sites are numbered by element in the order of the structure's list, and are given only where an element's atoms differ by 0.05 e or more.", "A Bader charge is not an oxidation state: in a salt it's usually smaller, and in an alloy it also counts how the atoms share the space.", "Our own script averages the atoms' charges, and gives any maximum of the density on a bond between two like atoms of a non-metal or metalloid to those atoms.", "Electrons between the atoms, as in an electride, count as an atom's unless the density has a maximum there.", "The values leave out spin–orbit coupling."], "values": {"mean_charges_e": {"La": 1.63, "Pd": -0.84, "Pt": -1.25, "Sb": -0.58}, "charges_of_unlike_sites_e": {"Sb1": -0.42, "Sb2": -0.74}, "mean_basin_volumes_Å3": {"La": 22.1, "Pd": 23.5, "Pt": 26.7, "Sb": 28.1}}, "structure": {"cell": {"a": 4.59, "c": 8.252}, "sites": [["La", "1a", 0, 0, 0], ["La", "1a", 0, 0, 0.499], ["Pd", "1b", "1/3", "2/3", 0.7265], ["Pt", "1c", "2/3", "1/3", 0.2262], ["Sb", "1b", "1/3", "2/3", 0.2596], ["Sb", "1c", "2/3", "1/3", 0.7568]], "relaxed_in": "r²SCAN+rVV10", "starting_structure": "a calculated one from the Open Quantum Materials Database"}, "ground_state": {"method": "r²SCAN+rVV10", "program": "our DFT code", "energy_above_hull_meV_per_atom": 1, "magnetic_order": "none"}, "run_times": {"this_property": ["Our DFT code, r²SCAN+rVV10 single point with Bader charges (6 atoms, 726 k-points): 36 s on 4 vCPUs (AMD EPYC)."]}}